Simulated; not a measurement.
{"formula": "Rb2O2", "space_group": "Cmce", "property": "effective masses", "method": {"name": "r²SCAN without spin–orbit coupling or phonons, as the bare bands' conductivity masses, averaged over each edge's carriers at 300 K", "program": "The DFT code and BoltzTraP2 26.3.1", "known_error": "We have no test on bands as narrow as its holes', whose masses depend strongly on the functional, and whose real carriers often hop as small polarons, while in our tests the electrons' masses of 12 semiconductors were 8% off HSE06's."}, "notes": ["A carrier's mass is the harmonic mean over directions.", "The distance to the next band is the least at one k-point, among the states within 0.1 eV of the edge.", "Coordinates of k are in the reciprocal axes of the conventional cell.", "The remaining notes are on the crystal's structure and ground state.", "The gap in r²SCAN is typically 20 to 30% too narrow, by our tests."], "caution": "Some of these results are doubtful; see the notes after them.", "values": {"electron_mass_mₑ": 1.2, "electron_masses_by_direction_mₑ": {"along a": 0.66, "along c": 1.5, "along b": 3.1}, "electron_density_of_states_mass_mₑ": 2.0, "effective_density_of_conduction_states_at_300_K_per_cm3": 7.3e+19, "conduction_bottom_at": "near k = (0, 0.2, 0)", "distance_to_the_next_conduction_band_eV": 0.99, "hole_mass_mₑ": 11, "hole_masses_by_direction_mₑ": {"along b": 7.4, "along a": 11, "along c": 21}, "hole_density_of_states_mass_mₑ": 14, "effective_density_of_valence_states_at_300_K_per_cm3": 1.3e+21, "valence_top_at": "Γ", "distance_to_the_next_valence_band_eV": 0.0}, "structure": {"cell": {"a": 7.074, "b": 7.307, "c": 6.82}, "sites": [["Rb", "8e", 0.25, 0.1622, 0.25], ["O", "8f", 0, 0.0827, 0.5657]], "relaxed_in": "r²SCAN", "starting_structure": "a calculated one from the Alexandria database"}, "ground_state": {"method": "r²SCAN", "program": "dft", "energy_above_hull_meV_per_atom": 0, "magnetic_order": "none"}, "notes_on_the_results": {"notes": ["HSE06 puts the conduction bottom at Γ, so the electrons' masses may differ from these."]}, "run_times": {"this_property": ["r²SCAN single point with band energies, 2 runs (8 atoms, 72 k-points): 5 s (bands at 1 k-point) and 12 s (bands at 62 k-points) on 4 vCPUs (Intel Xeon).", "r²SCAN single point with band energies, 4 runs (8 atoms, 72 k-points): from 6 s (bands at 252 k-points) to 8 s (bands at 320 k-points) on 16 vCPUs (Intel Xeon), summing to 27 s.", "BoltzTraP2, band interpolation and Boltzmann transport (8 atoms, 6 bands, 564 irreducible k-points): 6 s on 4 vCPUs (AMD EPYC).", "Together these used 8.7 vCPU-minutes."]}}